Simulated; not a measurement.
{"formula": "RhIr4", "space_group": "I4/m", "property": "relaxed structure and formation energy", "method": {"name": "r²SCAN", "program": "our DFT code", "known_error": "On alloys and other crystals with few anions or none in our tests, it missed measured formation enthalpies by 0.05 eV per atom and volumes by 1.5% on average. Its competing phases and elements may have used any of our builds. Put on one zero, their energies agreed within 0.13 meV per atom in nine of ten, but about one magnetic run in fifty ended in another state."}, "notes": ["A learned potential took the relaxation's first steps, and DFT finished it. No distortion of lower symmetry was looked for, except any that an order of spins or orbitals brings, so the crystal may be unstable against one.", "The values with spin–orbit coupling rest on a further run, with no atom moved. All the others leave it out. In our tests on six compounds, our DFT code and VASP differed by 0.01 eV per atom on average in the coupling's effect on the formation energy.", "The hull is built from a list of measured and predicted phases of these elements, in the same method. Most of those were relaxed by a learned potential and then loosely by DFT, which in a few left the potential's cell as it was.", "In our tests the cohesive energies of 22 transition metals missed by 0.4 eV per atom on average, and a compound carries its elements' errors in proportion.", "The states at the Fermi level are averaged over about 0.1 eV.", "The formation energy is relative to fcc Rh and fcc Ir.", "Our list of phases has no other structure of this formula, so none was compared."], "values": {"formation_energy_eV_per_atom": -0.016, "energy_above_hull_meV_per_atom": 2, "cohesive_energy_eV_per_atom": 6.8, "band_gap_eV": 0.0, "states_at_fermi_level_per_eV_per_atom": 0.99, "unenhanced_sommerfeld_coefficient_mJ_per_K2_per_mol_of_atoms": 2.33, "density_g_per_cm3": 20.54, "volume_Å3_per_atom": 14.1, "magnetic_order": "none", "formation_energy_with_spin_orbit_eV_per_atom": -0.027, "band_gap_with_spin_orbit_eV": 0.0, "states_at_fermi_level_with_spin_orbit_per_eV_per_atom": 0.97, "dimensions_of_bonding": 3, "is_polar": false, "nearest_neighbours_Å": {"Ir–Ir": 2.7, "Rh–Ir": 2.71}, "neighbours": {"Rh": "12 Ir (8 at 2.71 and 4 at 2.72 Å) [cuboctahedron]", "Ir": "9 Ir (1 at 2.70, 6 at 2.71 and 2 at 2.72 Å) and 3 Rh (2 at 2.71 and 1 at 2.72 Å) [cuboctahedron]"}, "shortest_distances_of_other_pairs_Å": {"Rh–Rh": 3.83}, "lowest_mixture_of_other_formulas": [{"formula": "RhIr8", "space_group": "I4/mmm", "share_of_atoms": 0.6, "formation_energy_eV_per_atom": -0.012, "structure_is_from": "Alexandria"}, {"formula": "RhIr2", "space_group": "Immm", "share_of_atoms": 0.4, "formation_energy_eV_per_atom": -0.027, "structure_is_from": "Alexandria"}], "energy_above_that_mixture_meV_per_atom": 2}, "structure": {"cell": {"a": 6.065, "c": 3.832}, "sites": [["Rh", "2a", 0, 0, 0], ["Ir", "8h", 0.1997, 0.4009, 0]], "relaxed_in": "r²SCAN", "before_relaxation": {"source": "a calculated one from the Alexandria database", "space_group": "I4/m", "cell": {"a": 6.109, "c": 3.872}, "sites": [["Rh", "2a", 0, 0, 0], ["Ir", "8h", 0.1996, 0.4012, 0]]}}, "notes_on_the_results": {"notes": ["The relaxed crystal is itself among the listed phases, one from Alexandria.", "No lower state came from starting with parallel or opposed spins."]}, "run_times": {"relaxation_and_ground_state": ["The learned potential PET-MAD, first guess at the structure, which DFT may not use (5 atoms): 14 s on 4 vCPUs (Intel Xeon).", "Our DFT code, r²SCAN single point, 13 runs: from 6 s (5 atoms, 500 k-points, light settings) to 20 s (5 atoms, 500 k-points, spin-polarised, light settings) on 4 vCPUs (AMD EPYC), summing to 2.2 min.", "Our DFT code, r²SCAN single point, 2 runs (10 atoms, 324 k-points, spin-polarised, light settings): 13 to 18 s each on 16 vCPUs (AMD EPYC).", "Our DFT code, r²SCAN relaxation (5 atoms, 640 k-points, 5 steps): 12 s on 4 vCPUs (AMD EPYC).", "Our DFT code, r²SCAN single point with band energies (5 atoms, 640 k-points, bands at 411 k-points): 24 s on 4 vCPUs (AMD EPYC).", "Our DFT code, r²SCAN single point with density of states (5 atoms, 360 k-points, 2,880-point k-mesh for the density of states): 19 s on 4 vCPUs (AMD EPYC).", "Our DFT code, r²SCAN+SOC single point with density of states (5 atoms, 360 k-points, 2,880-point k-mesh for the density of states): 18 s on 16 vCPUs (AMD EPYC).", "Together these used 27 vCPU-minutes."]}}